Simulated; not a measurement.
{"film": "amorphous SiO₂ with one OH group to six Si", "guest": "Li", "method": "Plane-wave PAW DFT in our DFT code, at Γ, in fixed periodic cells with one added atom of the guest. Many starts were proposed by a learned potential, and r²SCAN found every structure here, with a cutoff of 330 eV, coarse grids and a held total spin. Energies are single points at those structures, with a free spin and the program's search for lower electronic states, in r²SCAN, r²SCAN+rVV10 and PBEsol at 570 eV, and in HSE06 and DD-PBE0 at 510 eV. (The cutoffs are smooth, and the program's warnings quote their upper ends, 10% higher.) Another method may prefer another site, spin or path than r²SCAN's. DD-PBE0 is PBE0 with 1/ε∞ of exact exchange, here 0.47. A full shell with a wide gap was tested for a magnetic state only in r²SCAN. There is no spin–orbit coupling, and no thermal or zero-point term. A cell's highest filled and lowest empty Kohn–Sham levels are given where they lie at the guest, shifted for its images, which can put them outside the gap.", "cells": "The film is modelled by 5 periodic cells, with no surface, which were chosen from 12 for a low energy and a wide gap. Each was built from chosen groups, with no dangling bond, by Wooten, Winer and Weaire's bond switching on our own rough springs, at a chosen 2.15 g/cm³, so its chemistry is assumed, and a deposited film has more defects. The learned potential PET-MAD-S 1.6 then relaxed each, with or without a brief anneal, and kept whichever of 60 or more local disturbances lowered it, and r²SCAN+rVV10 relaxed it to zero stress. This record uses 3 of them.", "check_against_measurements": "We found no measured energy of solution or charge level to check these against. Ten ions' bonds in silica, two silicate glasses and As₂Se₃ were a mean of 3.7% from those in X-ray absorption, and mostly too long, which missed our mark of 3%. The measured ions have compensating charges nearby, which these lack, and six are in a glass of another composition.", "known_errors": "Cells scatter by a median 0.14 eV, and in 10 trials another seed's first search moved the stablest energy by a mean of 0.15 eV (each about 6% of a typical one), and at worst by 0.65 eV. In cells four times as large, 9 energies at charge +1 moved by a mean of 0.02 eV (about 1%), 16 at +2 by 0.10 eV (2%), and 10 at higher charges by 0.25 eV (5%), and at worst by 0.53 eV. About a tenth of charged sites have a potential that is centred away from the guest, and can be further off. VASP's r²SCAN, at the same structures, differed from 21 energies of solution by a mean of 0.04 eV (1.5%). A search twice as hard found a site over 0.1 eV lower for 16 of 81 charges, and ended that much higher for 3. Real films have rarer and deeper sites, and other defects, than a few small cells do, and their density may differ.", "film_alone": {"atoms_in_a_cell": {"Si": 36, "O": 75, "H": 6}, "density_g_per_cm3": 2.2, "r²SCAN_permittivity_at_Γ_as_a_median_of_three_cells": {"static": 3.94, "optical": 2.13}, "gap_at_Γ_eV": {"r²SCAN": 6.36, "r²SCAN+rVV10": 6.23, "PBEsol": 5.64, "HSE06": 7.5, "DD-PBE0": 10.59}}, "definitions": "An energy of solution is that of moving one atom from its own crystal (bcc Li, relaxed in each semilocal method on a dense mesh), or from the vacuum, to the lowest site found in a cell. Any electrons go to or from the middle of that method's gap. A real contact sets another Fermi level, and each eV higher adds the charge × 1 eV, so a negative energy needn't mean that the metal dissolves. A charge is the whole cell's, and needn't be the guest's oxidation state. Its images are corrected by Kumagai and Oba's scheme. Charges from 0 to +1 were tried. A learned potential relaxed over 100 starts in a cell, in its voids and its bonds, and at each charge r²SCAN relaxed the lowest few and some others. The guest replaces no atom, so a slow reaction with the film could end lower. A charge has values only if r²SCAN leaves no loose electron, hole or spin in the film in at least half of the cells, though the film's own bonds may take up or give a pair of electrons. A level under 0 or over the gap lies in a band. Two of the film's atoms count as bonded up to 0.33 Å over their covalent radii's sum, unless both are Si, Ge, B or P and they share two or more N, O or C neighbours. A bond is listed as broken or made only if their distance also changes by over 0.5 Å, and a metal's contacts with metals, Si or Ge aren't listed.", "stablest_charge_at_mid-gap": {"r²SCAN": "+1", "r²SCAN+rVV10": "+1", "PBEsol": "+1", "HSE06": "+1", "DD-PBE0": "+1"}, "its_mean_energy_of_solution_eV": {"from_its_crystal": {"r²SCAN": -2.18, "r²SCAN+rVV10": -2.28, "PBEsol": -2.07}, "from_the_free_atom": {"r²SCAN": -3.76, "r²SCAN+rVV10": -3.9, "PBEsol": -3.75, "HSE06": -3.97, "DD-PBE0": -4.38}}, "references'_moments_μB": {"the_free_atom": 1.0}, "methods_agree_on": {"the_sign_from_its_crystal": true, "the_sign_from_the_free_atom": true}, "by_charge": {"+1": {"mean_from_its_crystal_eV": {"r²SCAN": -2.18, "r²SCAN+rVV10": -2.28, "PBEsol": -2.07}, "mean_from_the_free_atom_eV": {"r²SCAN": -3.76, "r²SCAN+rVV10": -3.9, "PBEsol": -3.75, "HSE06": -3.97, "DD-PBE0": -4.38}, "r²SCAN_lowest_sites": {"cell 1": {"from_its_crystal_eV": -2.23, "charge_correction_in_that_eV": 0.4, "film's_bonds_changed": "none", "neighbours_Å": "O 1.92, O 2.05, O 2.05, O 2.14, O 2.29", "guest's_Bader_charge_e": 0.92, "cell's_moment_μB": 0, "atoms_within_3.6_Å_of_the_guest_xyz": "O -0.45 -1.85 -0.23; O 1.97 0.16 -0.56; O -1.97 0.55 -0.10; O 0.40 1.71 1.22; O -0.28 -0.53 2.21; H -2.03 1.50 0.11; H 0.18 -2.47 -0.63; H 2.31 0.95 -1.01; Si 0.36 0.89 2.64; Si -1.90 -2.50 0.22; Si 3.14 -0.90 -0.07; Si 0.04 3.22 0.76; Si -3.34 -0.17 -0.67; O 2.83 -1.21 1.49; Si -1.68 -1.09 2.81; O -1.50 3.24 0.19; O -2.24 -2.16 1.76; O -3.06 -1.76 -0.63"}, "cell 2": {"from_its_crystal_eV": -2.1, "charge_correction_in_that_eV": 0.42, "film's_bonds_changed": "none", "neighbours_Å": "O 2.13, O 2.18, O 2.22, O 2.30, O 2.37", "guest's_Bader_charge_e": 0.93, "cell's_moment_μB": 0, "atoms_within_3.6_Å_of_the_guest_xyz": "O 0.27 1.32 -1.65; O 0.30 1.84 1.13; O -2.14 -0.34 -0.51; O -1.16 -1.09 1.66; O 1.87 -1.33 -0.59; H -0.38 1.46 -2.34; Si -2.57 -1.16 0.83; O 0.41 -1.42 -2.59; O 2.43 1.69 -0.40; H 2.69 -1.40 -0.08; Si 1.87 1.56 -1.91; Si 1.79 2.51 0.83; Si -1.12 2.65 1.40; Si 1.96 -1.23 -2.23; Si -2.83 0.11 -1.93; O -2.20 1.65 2.07; O -1.66 3.14 -0.03"}, "cell 3": {"from_its_crystal_eV": -2.21, "charge_correction_in_that_eV": 0.43, "film's_bonds_changed": "none", "neighbours_Å": "O 1.93, O 2.00, O 2.00", "guest's_Bader_charge_e": 0.92, "cell's_moment_μB": 0, "atoms_within_3.6_Å_of_the_guest_xyz": "O 1.77 -0.59 -0.48; O 0.28 1.82 -0.78; O -0.84 0.49 1.75; H 2.01 -0.01 -1.24; H -0.52 2.29 -1.03; O -2.15 -1.43 -0.73; O -2.48 1.11 -0.13; Si -2.28 1.27 1.47; Si 0.33 0.91 2.86; O 1.64 1.45 2.10; Si -3.06 -0.10 -1.07; Si 1.73 2.50 -1.21; Si 3.14 -1.32 0.05; O -0.90 -3.30 0.63; O 2.51 1.39 -2.13"}}}}, "charges_with_no_value": {"0": "In r²SCAN an electron lies in the film, away from the guest, in most or all of the cells."}, "run_times": ["the guest's starting places, by geometry alone, 3 runs: 11 to 15 s each on 4 vCPUs (AMD EPYC).", "relaxations with a learned potential, and not DFT, 12 runs (118 atoms): 3 to 61 s each on one shared H100.", "relaxations at each charge, in r²SCAN at the searches' cutoff, in our DFT code, 3 runs (118 atoms): 558 to 1,161 s each on 8 vCPUs (AMD EPYC).", "single points in r²SCAN, then r²SCAN+rVV10, then PBEsol, with the search for lower states, in our DFT code, 6 runs (117 to 118 atoms): 43 to 101 s each on 8 vCPUs (AMD EPYC, Intel Xeon).", "single points in HSE06, then DD-PBE0, with the search for lower states, in our DFT code, 6 runs (117 to 118 atoms): 13 to 15 s each on one H200.", "relaxations of the film with the guest taken out, in r²SCAN at the searches' cutoff, in our DFT code, 3 runs (117 atoms): 73 to 245 s each on 4 vCPUs (AMD EPYC, Intel Xeon).", "single points in r²SCAN, with the search for lower states, in our DFT code, 3 runs (117 atoms): 50 to 64 s each on 8 vCPUs (AMD EPYC).", "the free atom in r²SCAN, in our DFT code (1 atoms): 29 s on 8 vCPUs (AMD EPYC).", "the free atom in r²SCAN+rVV10, in our DFT code (1 atoms): 35 s on 8 vCPUs (AMD EPYC).", "the free atom in PBEsol, in our DFT code (1 atoms): 17 s on 8 vCPUs (AMD EPYC).", "the free atom in HSE06, in our DFT code (1 atoms): 22 s on 8 vCPUs (AMD EPYC).", "the free atom in DD-PBE0, in our DFT code (1 atoms): 25 s on 8 vCPUs (AMD EPYC).", "the guest's own crystal, relaxed in r²SCAN, in our DFT code (1 atoms): 8 s on 8 vCPUs (AMD EPYC).", "the guest's own crystal, relaxed in r²SCAN+rVV10, in our DFT code (1 atoms): 10 s on 8 vCPUs (AMD EPYC).", "the guest's own crystal, relaxed in PBEsol, in our DFT code (1 atoms): 7 s on 8 vCPUs (AMD EPYC)."]}